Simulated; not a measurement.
{"formula": "ErCo4B4", "space_group": "P4_2/nmc", "property": "altermagnetism and spin splitting", "method": {"name": "r²SCAN", "program": "our DFT code", "known_error": "Its classing of a given order agreed with a second analysis for all 137 antiferromagnets in our tests, so it is as sure as the calculated order and structure."}, "notes": ["In the calculated order, spins are parallel out to 2.45 Å, and opposed in 1/3 of the Co–Co pairs at 2.54 Å and in half at 2.95 Å. The real crystal's pattern can be another.", "The class leaves out the moments of the 4f electrons that are held in the core, and so holds only while those have no order of their own.", "The remaining notes are on the crystal's structure and ground state.", "Er is calculated as trivalent, with its 4f electrons held in the core, so their moment and levels are left out. Its PAW file is pslibrary's, regenerated with an added f projector that was set by agreement with VASP.", "r²SCAN can give a metal moments that are too large, or that the real one lacks, and can choose the wrong order."], "caution": "The crystal's structure or ground state is in some doubt; see the notes after the results.", "structure": {"origin_choice": 2, "cell": {"a": 4.975, "c": 6.894}, "sites": [["Er", "2a", 0.75, 0.25, 0.75], ["Co", "8g", 0.25, 0.5043, 0.615], ["B", "8g", 0.25, 0.0742, 0.9098]], "relaxed_in": "r²SCAN", "starting_structure": "a calculated one from the Materials Project"}, "values": {"is_altermagnet_without_4f_moments": false, "largest_spin_moment_within_a_sphere_without_4f_moments_μB": 0.63, "best_other_order_less_best_altermagnet_meV_per_magnetic_atom": -30}, "ground_state": {"method": "r²SCAN", "program": "our DFT code", "energy_above_hull_meV_per_atom": 0, "magnetic_order_without_4f_moments": "antiferromagnetic", "kind_of_order_is_decided_in_this_method": false}, "notes_on_the_results": {"notes": ["It isn't an altermagnet, since a translation takes one spin's atoms to the other's, which makes the two spins' bands the same at every k-point. Of the orders that were searched, the best altermagnet lies 30 meV per Co higher. That compares the best order of each sort on the structure and k-points of the search's rougher runs, and so leaves out what each gains by relaxing.", "The remaining notes are on the crystal's structure and ground state.", "The magnetic order is undecided, since the lowest states are too close to rank with confidence.", "In its magnetic order, a distortion shifts atoms by up to 0.01 Å, which is averaged out in the structure that is given."]}}